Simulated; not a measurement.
{"formula": "MgCdTe2", "space_group": "P3m1", "property": "point defect", "of": {"defect": "In on Cd's site"}, "method": {"name": "r²SCAN+rVV10 supercell at one k-point, searched from several starting structures in PBEsol, corrected for its size, and set against HSE06's band edges", "program": "VASP 6.6.1, with our DFT code for the band edges and the permittivity, and pydefect 0.10.1 for the correction", "known_error": "Twenty donors' levels were 0.15 eV from measured ones on average, but the seven deeper than 0.1 eV were 0.4 off and the worst 1.4; formation energies were 0.5 eV off for Schottky and Frenkel pairs, nearly all in halides, and a like calculation of neutral oxygen vacancies was 0.8 eV off."}, "notes": ["Charges from +1 to −1 were calculated, in a supercell of 48 atoms whose images lie 11.8 Å apart. There, at one mean-value k-point, away from Γ, VASP relaxed twelve defect structures with PBEsol, and then, with r²SCAN+rVV10, the best at each charge that the defect held. A relaxation stops, often at its first step in the second functional, once it is predicted to gain under 4 meV more in the first or 8 meV in the second, and that gain is counted. One that runs out of steps may have up to 50 meV left. The size correction (after Kumagai and Oba) uses a static permittivity of 8.5 to 8.7 by axis.", "The remaining notes are on the crystal's structure and ground state.", "The gap in r²SCAN+rVV10 is typically 20 to 30% too narrow, by our tests.", "With spin–orbit coupling a gap in r²SCAN+rVV10 is usually too narrow, so it needn't be nearer the real one than the gap without."], "caution": "Some of these results are doubtful; see the notes after them.", "structure": {"cell": {"a": 4.584, "c": 7.483}, "sites": [["Mg", "1a", 0, 0, 0], ["Cd", "1b", "1/3", "2/3", 0.4951], ["Te", "1a", 0, 0, 0.6266], ["Te", "1b", "1/3", "2/3", 0.1175]], "relaxed_in": "r²SCAN+rVV10", "starting_structure": "a calculated one from the Alexandria database"}, "values": {"host_band_gap_eV": 2.22, "stable_charges": null, "transition_levels": [{"charges": "+1/0", "above_valence_band_eV": null, "below_conduction_band_eV": null}, {"charges": "0/-1", "above_valence_band_eV": null, "below_conduction_band_eV": null}], "formation_energy_with_fermi_level_at_valence_band_top_eV": {"+1": -0.96, "0": null, "-1": 2.88}, "formation_energy_with_fermi_level_in_mid_gap_eV": null, "growth_for_these_energies": {"favours_the_defect": "most", "chemical_potentials_from_elements_at_0_K_eV": {"In": -0.01, "Cd": -0.16}, "in_equilibrium_with": ["solid CdTe from the Materials Project", "solid InTe (structure by analogy)"]}, "unpaired_electrons": {"+1": 0, "0": 1, "-1": 0}}, "ground_state": {"method": "r²SCAN+rVV10", "program": "our DFT code", "energy_above_hull_meV_per_atom": 4, "magnetic_order": "none"}, "notes_on_the_results": {"notes": ["Aligned by the mean electrostatic potential, HSE06's valence-band top lies 0.24 eV below r²SCAN+rVV10's, and its conduction-band bottom 0.14 eV above r²SCAN+rVV10's, whose gap is 1.84 eV with the supercell's settings. These values leave out spin–orbit coupling, which narrows the ground state's gap by 0.25 eV. Unless it is said below, a deep level stays put while those edges move, so its depth changes by that edge's shift.", "The charges' crossing (+1/−1) lies 1.92 eV above the valence-band top.", "At a charge of +1, it has 4 Te at 2.80 Å, where Cd had 4 Te at 2.82 Å. At a charge of −1, it has 4 Te at 3.02 to 3.68 Å and 2 Cd at 3.26 to 3.30 Å, where Cd had 4 Te at 2.82 Å (of which 1 Te is now 4.51 Å away), and lies 2.1 Å off the site. At a charge of 0 the defect has the localised electron. 37% of its orbital is on one In, with 50% in all on four Te nearby. The In's 4 bonds to Te, of 2.80 Å, lengthen by 0.17 Å.", "These energies put the crystal 4 meV per atom above its competing phases of other formulas, which is within the functional's error, so it is taken as level with them, which narrows the chemical potentials' range or fixes them.", "The following capture's numbers are only for information, and aren't settled, since the energy of one of its two charges isn't. At a charge of 0 the defect can capture a hole from the valence-band top, which frees 1.72 eV. The atoms then move, by 4.4 amu^½ Å in mass-weighted distance, and give 0.44 eV to phonons, so the emission peaks at 1.27 eV. Of that relaxation, 0.07 eV is the correction for the cell's size, mostly for the ions' polarisation beyond it. The motion and its forces are only those within the cell. By the forces that set off that motion, the phonons' mean energy is 17 meV, and so the Huang–Rhys factor is 26. That makes the band 0.20 eV wide at half its height in the cold, and 0.36 eV at 300 K. The two states' parabolas cross 0.92 eV up, which is the classical barrier to capture without light. Any error in HSE06's gap passes into these energies.", "At a charge of 0 the electron is loosely trapped. In our tests such ones came out up to 1.1 eV deeper than in HSE06, so that charge's energy and levels aren't settled. That charge may be the lowest in mid-gap, so the energy there isn't settled.", "These numbers aren't settled, and are only for information. The charges that came out stable are +1, 0 and −1. With the Fermi level at the valence-band top, the formation energy came out at 0.76 eV at a charge of 0. A localised carrier's energy is from an orbital of the distorted cell without it, and moves with its band edge from r²SCAN to HSE06. Counted from the valence-band top, the runs put the level (+1/0) at 1.72 eV and the level (0/−1) at 2.12 eV. In mid-gap the formation energy came out at 0.15 eV.", "With the Fermi level less than 0.96 eV above the valence-band top its energy is below zero, so it would form until it had pushed the Fermi level back.", "At a charge of −1 it has moved so far that it is really an interstitial beside a vacancy. Only the nearest neighbours are listed, so longer bonds may be left out.", "Another form of this crystal is 1 meV per atom lower, so this one may be unstable to a distortion that this supercell can't hold."]}, "run_times": {"this_property": ["Our DFT code, r²SCAN single point, 2 runs (4 atoms): 5 s (75 k-points) and 7 s (320 k-points) on 4 vCPUs (AMD EPYC).", "Our DFT code, r²SCAN single point with band energies, 3 runs (4 atoms): from 5 s (75 k-points, bands at 7 k-points) to 9 s (75 k-points, bands at 68 k-points) on 4 vCPUs (AMD EPYC), summing to 22 s.", "Our DFT code, HSE06 single point with band energies (4 atoms, 75 k-points, bands at 1 k-point): 17 s on 16 vCPUs (AMD EPYC).", "Our DFT code, r²SCAN DFPT Γ-point phonons, permittivity and Born charges with their ground state (4 atoms, 144 k-points, further k-points of its own for the field's response): 69 s on 4 vCPUs (AMD EPYC).", "pydefect, finite-size charge corrections, 16 runs: 2 to 3 s each on 4 vCPUs, summing to 33 s.", "Its runs, timed or not, include those on the perfect crystal, and any on an element, but not those behind its hull of competing phases."]}}